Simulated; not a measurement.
{"formula": "YSc2Cu4Si4", "space_group": "Immm", "property": "relaxed structure and formation energy", "method": {"name": "r²SCAN", "program": "dft", "known_error": "On alloys and other crystals with few anions or none in our tests, it missed measured formation enthalpies by 0.05 eV per atom and volumes by 1.5% on average. Its competing phases and elements may have used any of our builds. Put on one zero, their energies agreed within 0.13 meV per atom in nine of ten, but about one magnetic run in fifty ended in another state."}, "notes": ["A learned potential took the relaxation's first steps, and DFT finished it. No distortion of lower symmetry was looked for, except any that an order of spins or orbitals brings, so the crystal may be unstable against one.", "The hull is built from a list of measured and predicted phases of these elements, in the same method. Most of those were relaxed by a learned potential and then loosely by DFT, which in a few left the potential's cell as it was.", "In our tests the cohesive energies of 22 transition metals missed by 0.4 eV per atom on average, and a compound carries its elements' errors in proportion.", "The states at the Fermi level are averaged over about 0.1 eV.", "A label such as Si1 counts that element's sites, in the structure's order.", "The formation energy is relative to hcp Y (ferromagnetic in r²SCAN, unlike the real metal; the moments lower that metal by about 40 meV per Y atom), hcp Sc (ferromagnetic in r²SCAN, unlike the real metal; the moments lower that metal by about 40 meV per Sc atom), fcc Cu and diamond Si.", "Our list of phases has no other structure of this formula, so none was compared."], "structure": {"cell": {"a": 3.963, "b": 6.52, "c": 13.171}, "sites": [["Y", "2a", 0, 0, 0], ["Sc", "4j", 0.5, 0, 0.3734], ["Cu", "8l", 0, 0.3067, 0.3278], ["Si", "4h", 0, 0.1804, 0.5], ["Si", "4i", 0, 0, 0.2209]], "relaxed_in": "r²SCAN", "before_relaxation": {"source": "a calculated one from the Open Quantum Materials Database", "space_group": "Immm", "cell": {"a": 3.963, "b": 6.524, "c": 13.201}, "sites": [["Y", "2a", 0, 0, 0], ["Sc", "4j", 0.5, 0, 0.3741], ["Cu", "8l", 0, 0.3065, 0.3283], ["Si", "4h", 0, 0.1807, 0.5], ["Si", "4i", 0, 0, 0.2212]]}}, "values": {"formation_energy_eV_per_atom": -0.67, "energy_above_hull_meV_per_atom": 0, "cohesive_energy_eV_per_atom": 4.89, "band_gap_eV": 0.0, "states_at_fermi_level_per_eV_per_atom": 0.21, "unenhanced_sommerfeld_coefficient_mJ_per_K2_per_mol_of_atoms": 0.48, "density_g_per_cm3": 5.32, "volume_Å3_per_atom": 15.47, "magnetic_order": "none", "dimensions_of_bonding": 3, "is_polar": false, "nearest_neighbours_Å": {"Si–Si": 2.35, "Cu–Si": 2.41, "Sc–Si": 2.82, "Y–Si": 2.88}, "neighbours": {"Y": "6 Si (4 at 2.88 and 2 at 2.91 Å), 8 Cu at 3.26 Å and 4 Sc at 3.66 Å", "Sc": "6 Si (2 at 2.82 and 4 at 2.84 Å), 6 Cu (4 at 2.88 and 2 at 2.94 Å), 1 Sc at 3.33 Å and 2 Y at 3.66 Å [2 more Si at 3.49 Å]", "Cu": "4 Si (1 at 2.41, 2 at 2.43 and 1 at 2.45 Å), 1 Cu at 2.52 Å, 3 Sc (2 at 2.88 and 1 at 2.94 Å) and 2 Y at 3.26 Å [2 more Cu at 2.95 Å]", "Si1": "1 Si at 2.35 Å, 2 Cu at 2.41 Å, 4 Sc at 2.84 Å and 2 Y at 2.88 Å", "Si2": "6 Cu (4 at 2.43 and 2 at 2.45 Å), 2 Sc at 2.82 Å and 1 Y at 2.91 Å"}, "shortest_distances_of_other_pairs_Å": {"Y–Y": 3.96}, "lowest_mixture_of_other_formulas": [{"formula": "ScCuSi", "space_group": "P-62m", "share_of_atoms": 0.545, "formation_energy_eV_per_atom": -0.696, "structure_is_from": "the Materials Project"}, {"formula": "YCu2Si2", "space_group": "I4/mmm", "share_of_atoms": 0.455, "formation_energy_eV_per_atom": -0.632, "structure_is_from": "the Materials Project"}], "energy_above_that_mixture_meV_per_atom": -3}, "notes_on_the_results": {"notes": ["The relaxed crystal is itself among the listed phases, one from OQMD.", "No lower state came from starting with parallel spins."]}, "run_times": {"relaxation_and_ground_state": ["The learned potential PET-MAD, first guess at the structure, which DFT may not use (11 atoms): 8 s on 4 vCPUs (Intel Xeon).", "r²SCAN single point, 5 runs (11 atoms): from 10 s (192 k-points, light settings) to 21 s (540 k-points) on 4 vCPUs (AMD EPYC), summing to 73 s.", "r²SCAN relaxation (11 atoms, 240 k-points, 5 steps): 9 s on 16 vCPUs (AMD EPYC).", "r²SCAN single point with band energies (11 atoms, 240 k-points, bands at 210 k-points): 8 s on 16 vCPUs (AMD EPYC).", "Together these used 9.9 vCPU-minutes."]}}